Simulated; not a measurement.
{"property": "core-level binding energies and their shifts (XPS)", "surface": "bare Pt(111)", "species": "SiMe3(NMe2) ((dimethylamino)trimethylsilane), adsorbed whole. Its N is bonded to 1 Pt of the surface.", "structure_from": "r²SCAN+rVV10 in our DFT code relaxed it, after a search with a learned potential. It's the lowest structure found in which the adsorbate stays whole, and its reactions, which may lead lower, weren't searched for. In that functional it lies at -1.55 eV from the clean slab and the free adsorbate.", "series": ["Core levels after adsorption of trimethylsilyl compounds, Me3SiX, on bare Pt(111), changing the group X", "Core levels after adsorption of SiMe3(NMe2) on the close-packed faces of bare metals, changing the metal"], "slab": "The slab was cut from the bulk crystal, with 4 atomic layers. The lowest 2 are held at the bulk's places. Here its cell has 64 Pt, Si, 5 C, 15 H and N in all, on 1.07 nm², which makes 0.94 of the added species per nm².", "definition": "A binding energy is the energy that takes one electron out of that atom's core shell, with the other electrons relaxed and the nuclei held, as in the main line of an X-ray photoelectron spectrum (XPS). It counts from the Fermi level. For a shift from a gas, the clean face's work function is added. A shift is this line less the other, so that a positive one is a higher binding energy. Its initial-state part is the change in the depth of the shell's Kohn–Sham level without a hole, and its final-state part is the rest, which is negative where the hole is better screened. Satellites, multiplets and vibrations are left out.", "method": "Plane-wave PAW DFT in VASP 6.6.1, in r²SCAN, RPBE and PBEsol, all on that one structure, with a cutoff of 450 eV, real-space projectors, Gaussian smearing of 0.15 eV, a Γ-centred 3×3 mesh, and the Coulomb kernel cut off across the vacuum. The PAW files are Pt, Si_GW, C, H and N_GW. Each energy is the difference of two self-consistent total energies, with and without the hole (ΔSCF). The hole is spherical and has no spin, and the rest of the core is frozen. The runs have no spin. The electron goes to the Fermi level. Our own classical correction, for a charge and its mirror image with the calculated dipole, takes out the repulsion of the hole's periodic images. Charges are Bader's, from critic2, and count the hole's own. They're only a rough guide to a shift, since a hole makes its atom's basin swell, and the border between two atoms of one element moves easily. So a species' gain of Bader electrons overstates what the hole draws from the slab, most of all where its atom is bonded to the surface. A bond here is a distance within about 0.4 Å of the sum of two covalent radii.", "scale": "The calculation gives only differences, so each functional is made to match one measured line of each element, which no shift depends on: Si 2p3/2 at 107.1 eV in SiH4 gas (our estimate from the 107.3 eV that Ozaki et al., 2016 give for Si 2p, which we take for the doublet's centre); N 1s at 405.52 eV in NH3 gas (as given by Jana and Herbert, 2023); C 1s at 290.84 eV in CH4 gas (as given by Wang and Chong, 2025); Pt 4f7/2 at 71.07 eV from the Fermi level in platinum (as given by NIST Technical Note 1289).", "known_errors": "Our lab check was on faces of metals, clean and with atoms or small molecules. r²SCAN missed 19 measured shifts of the substrate's own top atoms by 0.07 eV on average, or 20% of their mean size (RPBE by 0.06 eV and PBEsol by 0.06 eV), and by 0.1 at most, and had the right sign in 15 of the 15 of 0.2 eV or more. It missed 34 binding energies by 0.20 eV on average, or 0.05% (RPBE by 0.26 eV and PBEsol by 0.27 eV), and by 0.7 at most. In a change of those from one species or surface to another it missed by 0.29 eV, or 23% of the changes' mean size. That met our own marks. It had no case like this one, with such a species on this sort of substrate, so these values' errors may be larger. On the molecules by which we chose the PAW files, r²SCAN's shifts differed on average from those of all-electron PySCF, whose whole core relaxes, by 0.18 eV for Si (7%; 6 molecules; 0.11 eV in the final-state part alone), 0.04 eV for N (1%; 8 molecules; 0.02 eV in the final-state part alone), 0.05 eV for C (1%; 10 molecules; 0.03 eV in the final-state part alone) and 0.03 eV for Pt (2%; 3 molecules; 0.05 eV in the final-state part alone). In tests on Al, Cu or Ru, a line moved by 0.02 eV on average and 0.07 at most with the holes twice as far apart, at the same coverage (6 holes, in PBEsol); by 0.01 eV on average and 0.02 at most with a finer k-mesh (6 holes, in PBEsol); by 0.04 eV on average and 0.14 at most with a cutoff of 600 eV and exact projectors (6 holes, in r²SCAN). At the top of a tall species the holes' distance moved one by 0.11 eV. No thicker slab of a metal was tested. No shift of a surface species from a free molecule was checked against measurements, and such a one also has the error of the face's vacuum level. The lines are for this coverage, and include the field of the species in the other cells. In three PBEsol tests outside metals, a quarter of the coverage moved a line by 0.14 to 0.37 eV, or 14 to 27% of the species' change to the vacuum level. A line also depends on its structure: bonds 0.02 Å shorter moved one molecule's Hf 4f by 0.22 eV.", "substrate": {"about": "Its own lines are of a hole in a supercell of 64 atoms of the bulk crystal, at the slab's calculated lattice. The scales' crystals have lattices of their own, so even a pure metal's line can differ a little from the one that sets its scale.", "binding_energy_eV": {"Pt 4f7/2": {"r²SCAN": 71.06, "RPBE": 71.06, "PBEsol": 71.06}}, "clean_face's_work_function_eV": {"r²SCAN": 5.79, "RPBE": 5.53, "PBEsol": 5.84}, "work_function_with_the_species_in_r²SCAN_eV": 4.22}, "lines": [{"line": "Si 2p3/2", "atom": "Si1", "which_is": "Si in SiMe3(NMe2), bonded to N and 3 C", "atoms_like_it_with_itself": 1, "bond_lengths_ang": {"N": [1.85], "C": [1.85, 1.85, 1.88]}, "height_over_the_clean_face's_outermost_heavy_atom_ang": 3.5, "binding_energy_eV": {"r²SCAN": 100.58, "RPBE": 100.6, "PBEsol": 100.51}, "shifts": [{"from": "free SiMe3(NMe2)'s Si bonded to N and 3 C", "eV": {"r²SCAN": 0.51, "RPBE": 0.35, "PBEsol": 0.49}, "initial-state_part_in_r²SCAN_eV": 2.27, "final-state_part_in_r²SCAN_eV": -1.76}], "in_r²SCAN": {"bader_charge_without_and_with_the_hole_e": [2.83, 2.03], "species'_gain_of_bader_electrons_with_the_hole": 0.41, "correction_for_the_hole's_images_already_included_eV": -0.13}}, {"line": "N 1s", "atom": "N2", "which_is": "N in SiMe3(NMe2), bonded to 2 C and Si, and to Pt of the surface", "atoms_like_it_with_itself": 1, "bond_lengths_ang": {"C": [1.49, 1.49], "Si": [1.85], "surface Pt": [2.24]}, "height_over_the_clean_face's_outermost_heavy_atom_ang": 2.5, "binding_energy_eV": {"r²SCAN": 398.86, "RPBE": 398.92, "PBEsol": 399.01}, "shifts": [{"from": "free SiMe3(NMe2)'s N bonded to 2 C and Si", "eV": {"r²SCAN": 0.92, "RPBE": 0.76, "PBEsol": 0.96}, "initial-state_part_in_r²SCAN_eV": 3.85, "final-state_part_in_r²SCAN_eV": -2.93}], "in_r²SCAN": {"bader_charge_without_and_with_the_hole_e": [-1.33, -1.26], "species'_gain_of_bader_electrons_with_the_hole": 0.49, "correction_for_the_hole's_images_already_included_eV": -0.05}}, {"line": "C 1s", "atom": "C3", "which_is": "C in SiMe3(NMe2), bonded to 3 H and N", "atoms_like_it_with_itself": 2, "bond_lengths_ang": {"H": [1.09, 1.1, 1.1], "N": [1.49]}, "height_over_the_clean_face's_outermost_heavy_atom_ang": 2.9, "binding_energy_eV": {"r²SCAN": 284.96, "RPBE": 284.97, "PBEsol": 284.89}, "shifts": [{"from": "free SiMe3(NMe2)'s C bonded to 3 H and N", "eV": {"r²SCAN": -0.41, "RPBE": -0.58, "PBEsol": -0.42}, "initial-state_part_in_r²SCAN_eV": 1.99, "final-state_part_in_r²SCAN_eV": -2.4}], "in_r²SCAN": {"bader_charge_without_and_with_the_hole_e": [0.25, -0.81], "species'_gain_of_bader_electrons_with_the_hole": 0.42, "correction_for_the_hole's_images_already_included_eV": -0.05}}, {"line": "C 1s", "atom": "C4", "which_is": "C in SiMe3(NMe2), bonded to 3 H and Si", "atoms_like_it_with_itself": 3, "bond_lengths_ang": {"H": [1.09, 1.09, 1.1], "Si": [1.85]}, "height_over_the_clean_face's_outermost_heavy_atom_ang": 3.3, "binding_energy_eV": {"r²SCAN": 283.6, "RPBE": 283.68, "PBEsol": 283.6}, "shifts": [{"from": "free SiMe3(NMe2)'s C bonded to 3 H and Si", "eV": {"r²SCAN": -0.29, "RPBE": -0.44, "PBEsol": -0.3}, "initial-state_part_in_r²SCAN_eV": 1.72, "final-state_part_in_r²SCAN_eV": -2.01}], "in_r²SCAN": {"bader_charge_without_and_with_the_hole_e": [-0.8, -1.45], "species'_gain_of_bader_electrons_with_the_hole": 0.36, "range_of_the_like_atoms'_initial-state_shifts_from_this_one_eV": [0.0, 0.2], "correction_for_the_hole's_images_already_included_eV": -0.11}}, {"line": "Pt 4f7/2", "atom": "Pt5", "which_is": "surface Pt bonded to 9 Pt, and to N of the species", "atoms_like_it_with_itself": 1, "bond_lengths_ang": {"Pt": "2.80 to 2.95", "species N": [2.24]}, "height_over_the_clean_face's_outermost_heavy_atom_ang": 0.2, "binding_energy_eV": {"r²SCAN": 71.1, "RPBE": 71.04, "PBEsol": 71.06}, "shifts": [{"from": "the substrate's own line", "eV": {"r²SCAN": 0.04, "RPBE": -0.02, "PBEsol": -0.01}, "initial-state_part_in_r²SCAN_eV": 0.02, "final-state_part_in_r²SCAN_eV": 0.02}], "in_r²SCAN": {"bader_charge_without_and_with_the_hole_e": [0.1, 0.12], "correction_for_the_hole's_images_already_included_eV": 0.0}}], "agreement_of_the_functionals": {"shifts_whose_sign_they_agree_on": 4, "shifts_whose_sign_they_disagree_on": 0, "other_shifts_within_0.1_eV_of_zero_in_one_or_more": 1, "their_mean_span": "0.15 eV, or 34% of the shifts' mean size"}, "clean_face's_top_atoms'_binding_energies_in_r²SCAN_eV": ["Pt bonded to 9 Pt, 0.0 Å deep: 70.72", "Pt bonded to 12 Pt, 2.3 Å deep: 71.01"], "structure": {"about": "In Å, with z along the outward normal. The atoms with lines are numbered, and the rest of the species and the slab's nearest atoms follow.", "cell_ang": [[11.102, 0.0, 0.0], [-5.551, 9.615, 0.0], [0.0, 0.0, 23.0]], "atoms": ["Si1 0.00 0.00 0.00", "N2 -0.07 1.55 -1.01", "C3 1.08 2.40 -0.62", "C4 -1.59 -0.93 -0.17", "Pt5 -0.06 1.31 -3.24", "H -1.89 -1.11 -1.21", "H -1.47 -1.92 0.29", "H -2.43 -0.43 0.33", "C 1.51 -1.01 -0.38", "H 1.73 -1.63 0.50", "H 2.40 -0.41 -0.59", "H 1.36 -1.70 -1.22", "C 0.16 0.53 1.79", "H 1.15 0.93 2.03", "H 0.03 -0.37 2.40", "H -0.59 1.25 2.13", "C -1.31 2.27 -0.63", "H -2.19 1.70 -0.94", "H -1.33 3.24 -1.14", "H -1.33 2.45 0.45", "H 2.02 1.91 -0.85", "H 1.02 2.64 0.45", "H 1.04 3.35 -1.18", "Pt -1.46 -1.11 -3.49", "Pt 1.34 -1.11 -3.50", "Pt 1.34 3.75 -3.51", "Pt -1.46 3.75 -3.51", "Pt -2.86 1.32 -3.50", "Pt 2.75 1.32 -3.49", "Pt -0.06 -0.24 -5.70", "Pt 1.31 2.11 -5.71", "Pt -1.43 2.11 -5.72", "Pt -2.83 6.13 -3.49", "Pt -0.06 -3.50 -3.48", "Pt -4.23 -1.09 -3.48", "Pt 2.72 6.13 -3.48", "Pt -6.99 -1.09 -3.48"]}, "run_times": ["the ground state of a slab in VASP, in PBEsol and then RPBE and then r²SCAN (86 atoms): 2,114 s on 16 vCPUs (AMD EPYC).", "a core hole of a slab in VASP, in PBEsol and then RPBE and then r²SCAN, 5 runs (86 atoms): 1,594 to 2,828 s each on 16 vCPUs (AMD EPYC, Intel Xeon)."]}